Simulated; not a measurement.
{"formula": "Sb2Se3", "space_group": "Pnma", "property": "Mössbauer parameters", "of": {"nucleus": "121Sb"}, "method": {"name": "r²SCAN+rVV10", "program": "dft", "known_error": "In our tests its isomer shifts missed 16 measured ones by 0.5 mm/s on average, and its quadrupole couplings missed 83 measured ones of various elements, three of them Sb's, by 10% in the median."}, "notes": ["The parameters are for atoms at rest. Velocities are for the γ ray of 37.13 keV. The coupling is eQVzz, for the ground level's tabulated quadrupole moment Q of −543 mb (Stone, IAEA, INDC(NDS)-0833, 2021). A site's number counts its element's sites in the structure's order.", "The isomer shift is against InSb, from the density at the nucleus by a straight line that is fitted to the measured shifts of 16 sites. In our tests that line put InSb itself at +0.47 mm/s, and not at zero. How well it ranks similar crystals hasn't been tested.", "Spin–orbit coupling is left out, which can move the gradients at and beside Sb. In our tests it moved some heavy elements' by next to nothing, and Bi's in Bi₂Se₃ by over half.", "The remaining notes are on the crystal's structure and ground state.", "A crystal with this formula and space group has been made, but this one began from another, predicted structure, and needn't have the same arrangement of atoms."], "caution": "The crystal's structure or ground state is in some doubt; see the notes after the results.", "structure": {"cell": {"a": 12.352, "b": 3.83, "c": 12.606}, "sites": [["Sb", "4c", 0.0253, 0.25, 0.2429], ["Sb", "4c", 0.2585, 0.25, 0.0665], ["Se", "4c", 0.3853, 0.25, 0.5311], ["Se", "4c", 0.2333, 0.25, 0.2709], ["Se", "4c", 0.5165, 0.25, 0.8826]], "relaxed_in": "r²SCAN+rVV10", "starting_structure": "a calculated one from the Alexandria database"}, "values": {"sites": {"Sb1": {"isomer_shift_mm_per_s": -4.8, "quadrupole_coupling_mm_per_s": 7.99, "Vzz_1e21_V_per_m2": -18.2, "asymmetry": 0.05, "Vzz_axis": "at 48° to its shortest bond (to Se)"}, "Sb2": {"isomer_shift_mm_per_s": -4.67, "quadrupole_coupling_mm_per_s": 8.72, "Vzz_1e21_V_per_m2": -19.9, "asymmetry": 0.05, "Vzz_axis": "at 45° to its shortest bond (to Se)"}}, "mean_isomer_shift_mm_per_s": -4.74}, "ground_state": {"method": "r²SCAN+rVV10", "program": "dft", "energy_above_hull_meV_per_atom": 68, "magnetic_order": "none"}, "notes_on_the_results": {"notes": ["By Löwdin's projections, Sb1's valence shell holds 1.86 s and 2.56 p electrons, of which the p orbital along the axis of Vzz holds 0.98 electrons, and the two across it 0.79 each on average; Sb2's valence shell holds 1.85 s and 2.57 p electrons, of which the p orbital along the axis of Vzz holds 1.00 electrons, and the two across it 0.79 each on average. These counts move charge from anions to cations, so they compare only between sites with like neighbours, and to about 0.03 electron. In our tests such counts followed large changes of a gradient, but not always those of about 10%. In a few test crystals an s electron was worth about −19 mm/s of shift, and a p electron +1.", "The remaining notes are on the crystal's structure and ground state.", "The crystal's relaxation moved far from the starting structure.", "The crystal lies 68 meV per atom above another structure of this formula, a measured one (COD 1537807) in space group Pnma too but with its atoms arranged differently.", "In r²SCAN+rVV10, a gap as narrow as this crystal's is often half the real one, or less."]}, "run_times": {"this_property": ["r²SCAN+rVV10 single point with electric field gradients (20 atoms, 90 k-points): 23 s on 16 vCPUs (AMD EPYC).", "r²SCAN+rVV10 single point (20 atoms, 90 k-points): 30 s on 16 vCPUs (AMD EPYC).", "Together these used 14 vCPU-minutes."]}}